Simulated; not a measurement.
{"formula": "CaHfGeO5", "space_group": "C2/c", "property": "electric field gradients and quadrupole couplings", "method": {"name": "r²SCAN", "program": "dft", "known_error": "In our tests on 74 crystals, 83 quadrupole couplings of various elements lay typically 10% from the measured ones, and within 25% four times in five, though small ones can be far off."}, "notes": ["The gradients are for atoms at rest. Vzz is the tensor's principal value of largest size. A coupling is the size of eQVzz/h, for the isotope's tabulated quadrupole moment Q (Stone, IAEA, INDC(NDS)-0833, 2021). A site's number counts its element's sites in the structure's order.", "Spin–orbit coupling is left out, which can move the gradients at and beside Hf. In our tests it moved some heavy elements' by next to nothing, and Bi's in Bi₂Se₃ by over half.", "The remaining notes are on the crystal's structure and ground state.", "The gap in r²SCAN is typically 20 to 30% too narrow, by our tests."], "caution": "Some of these results are doubtful; see the notes after them.", "structure": {"cell": {"a": 6.829, "b": 9.104, "c": 7.44, "beta": 113.41}, "sites": [["Ca", "4e", 0, 0.3295, 0.25], ["Hf", "4a", 0, 0, 0], ["Ge", "4e", 0, 0.6788, 0.25], ["O", "4e", 0, 0.0838, 0.25], ["O", "8f", 0.1112, 0.2104, 0.6212], ["O", "8f", 0.1796, 0.4425, 0.9179]], "relaxed_in": "r²SCAN", "starting_structure": "a calculated one from the Alexandria database"}, "values": {"sites": {"Ca": {"Vzz_1e21_V_per_m2": 5.94, "asymmetry": 0.66, "isotope": "43Ca", "quadrupole_coupling_size_MHz": 5.86, "highest_NQR_line_MHz": 1.2}, "Hf": {"Vzz_1e21_V_per_m2": -32.1, "asymmetry": 0.39, "isotope": "177Hf", "quadrupole_coupling_size_MHz": 2616, "highest_NQR_line_MHz": 552}, "Ge": {"Vzz_1e21_V_per_m2": 2.62, "asymmetry": 0.83, "isotope": "73Ge", "quadrupole_coupling_size_MHz": 12.4, "highest_NQR_line_MHz": 1.94}, "O1": {"Vzz_1e21_V_per_m2": 0.97, "asymmetry": 0.95, "Vzz_axis": "along b (towards a neighbouring Ca)", "isotope": "17O", "quadrupole_coupling_size_MHz": 0.6, "highest_NQR_line_MHz": 0.16}, "O2": {"Vzz_1e21_V_per_m2": 8.4, "asymmetry": 0.14, "Vzz_axis": "towards a neighbouring Ge", "isotope": "17O", "quadrupole_coupling_size_MHz": 5.2, "highest_NQR_line_MHz": 1.55}, "O3": {"Vzz_1e21_V_per_m2": 8.1, "asymmetry": 0.15, "Vzz_axis": "towards a neighbouring Ge", "isotope": "17O", "quadrupole_coupling_size_MHz": 5.01, "highest_NQR_line_MHz": 1.5}}}, "ground_state": {"method": "r²SCAN", "program": "dft", "energy_above_hull_meV_per_atom": 0, "magnetic_order": "none"}, "notes_on_the_results": {"notes": ["By Löwdin's projections, O1's p orbital along the axis of Vzz holds 1.66 electrons, and the two across it 1.68 each on average; O2's p orbital along the axis of Vzz holds 1.55 electrons, and the two across it 1.76 each on average; O3's p orbital along the axis of Vzz holds 1.55 electrons, and the two across it 1.76 each on average. These counts move charge from anions to cations, so they compare only between sites with like neighbours, and to about 0.03 electron. In our tests such counts followed large changes of a gradient, but not always those of about 10%.", "Where the asymmetry is near 1, Vzz's sign and axis say little."]}, "run_times": {"this_property": ["r²SCAN single point with electric field gradients (16 atoms, 192 k-points): 10 s on 16 vCPUs (AMD EPYC).", "r²SCAN single point (16 atoms, 192 k-points): 12 s on 16 vCPUs (AMD EPYC).", "Together these used 5.9 vCPU-minutes."]}}